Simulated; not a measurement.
{"formula": "Na2YbP2O7", "space_group": "P-1", "property": "band gap", "method": {"name": "HSE06, without phonons or spin–orbit coupling, but for the values that name the coupling", "program": "dft", "known_error": "In our tests on two compounds of divalent ytterbium, HSE06's gap without spin–orbit coupling was 0.3 and 0.85 eV narrower than the measured one."}, "notes": ["The change that spin–orbit coupling makes to the gap is from HSE06 made self-consistent with it.", "HSE06 puts ytterbium's filled 4f levels too high, so a gap that starts from them is too narrow, and far too narrow with the coupling.", "Coordinates of k are in the reciprocal axes of the conventional cell.", "The remaining notes are on the crystal's structure and ground state.", "r²SCAN binds trivalent Yb too weakly, by about 0.6 eV for each Yb atom beyond its usual error, and divalent YbCl₂ by 0.4, in our tests against measurement.", "r²SCAN puts ytterbium's filled 4f states too high, so the real gap may be much wider than r²SCAN's."], "structure": {"cell": {"a": 5.414, "b": 7.139, "c": 8.858, "alpha": 68.79, "beta": 89.29, "gamma": 88.83}, "sites": [["Na", "2i", 0.2311, 0.202, 0.0193], ["Na", "2i", 0.2639, 0.126, 0.4475], ["Yb", "2i", 0.263, 0.7391, 0.2847], ["P", "2i", 0.2111, 0.576, 0.6917], ["P", "2i", 0.2524, 0.8871, 0.8262], ["O", "2i", 0.0423, 0.0007, 0.7156], ["O", "2i", 0.0637, 0.4374, 0.3362], ["O", "2i", 0.2192, 0.8755, 0], ["O", "2i", 0.2297, 0.6529, 0.8437], ["O", "2i", 0.3389, 0.7313, 0.5481], ["O", "2i", 0.3397, 0.3717, 0.7551], ["O", "2i", 0.4916, 0.0468, 0.2412]], "relaxed_in": "r²SCAN", "starting_structure": "a guess, made by putting other elements into another crystal's structure, and relaxing or resizing it with learned potentials"}, "values": {"band_gap_eV": 2.0, "gap_type": "direct", "valence_top_at": "Γ", "conduction_bottom_at": "Γ", "least_direct_gap_eV": 2.0, "band_gap_with_spin_orbit_eV": 1.38, "least_direct_gap_with_spin_orbit_eV": 1.38}, "ground_state": {"method": "r²SCAN", "program": "dft", "energy_above_hull_meV_per_atom": 56, "band_gap_eV": 0.08, "band_gap_with_spin_orbit_eV": 0.0, "magnetic_order": "none"}, "notes_on_the_results": {"notes": ["The valence bands are as high at the zone-boundary point k = (0, 0, 0.5), to within 0.01 eV.", "The remaining notes are on the crystal's structure and ground state.", "Spin–orbit coupling takes the ground state's density of states at the Fermi level from 0.00 to 1.27 per eV per atom."]}, "run_times": {"this_property": ["HSE06 single point with band energies (24 atoms, 54 k-points, bands at 6 k-points): 4.1 min on 32 vCPUs (Intel Xeon).", "HSE06 single point with band energies, 2 runs (24 atoms): 3.5 min (18 k-points, bands at 6 k-points) and 11 min (45 k-points, bands at 7 k-points) on 16 vCPUs (Intel Xeon).", "HSE06+SOC single point with band energies (24 atoms, 45 k-points, bands at 2 k-points): 2.0 h on 16 vCPUs (Intel Xeon).", "Together these used 38 vCPU-hours."]}}